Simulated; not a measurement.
{"formula": "SrAl2Sb2O7", "space_group": "R32", "property": "piezoelectric response", "method": {"name": "r²SCAN, from the Berry phases and stresses of strained cells, the Born charges and the vibrations at Γ, at 0 K", "program": "dft", "known_error": "In our tests of r²SCAN on three crystals like wurtzite, d₃₃ was 2 to 20% from the measured one, and a soft crystal's coefficients, or those whose electrons' and atoms' parts largely cancel, can be much further off."}, "notes": ["The coefficients are the independent ones of one domain, in Voigt's notation, with x along a and y in the plane of a and b. e is for a held strain, and d for a free crystal. Both change sign in the inverted crystal.", "The values leave out spin–orbit coupling.", "The remaining notes are on the crystal's structure and ground state.", "The gap in r²SCAN is typically 20 to 30% too narrow, by our tests."], "values": {"largest_longitudinal_e_C_per_m2": 0.18, "largest_longitudinal_d_pC_per_N": 2.7, "largest_shear_d_pC_per_N": 5.6, "size_of_hydrostatic_d_pC_per_N": 0.0, "largest_longitudinal_g_mV_m_per_N": 33.8, "largest_thickness_coupling_k2_percent": 0.3, "largest_shear_thickness_coupling_k2_percent": 1.3, "largest_clamped_film_e31f_C_per_m2": 0.28, "largest_harvesting_figure_GPa": 1.0, "e_C_per_m2": {"e11": -0.18, "e14": -0.05}, "d_pC_per_N": {"d11": -2.7, "d14": -2.3}, "elastic_constants_GPa": {"C11": 130, "C12": 63.4, "C13": 27.9, "C33": 101, "C44": 17.4, "C14": 2.5}}, "structure": {"cell": {"a": 5.36, "c": 23.355}, "sites": [["Sr", "3a", 0, 0, 0], ["Al", "6c", 0, 0, 0.4263], ["Sb", "6c", 0, 0, 0.2214], ["O", "3b", 0, 0, 0.5], ["O", "18f", -0.0002, 0.613, 0.0672]], "relaxed_in": "r²SCAN", "starting_structure": "a calculated one, made by putting other elements into a structure from the Materials Project or the Crystallography Open Database and relaxing it with the learned potential PET-OMat"}, "ground_state": {"method": "r²SCAN", "program": "dft", "energy_above_hull_meV_per_atom": 25, "magnetic_order": "none"}, "notes_on_the_results": {"notes": ["The longitudinal e is largest in size along a, at −0.18 C/m². Of that, +0.36 comes from the electrons with the atoms held, and −0.54 from the atoms' shifts, to which the vibration at 717 cm⁻¹ (65% O and 35% Al, by kinetic energy) gives −0.34.", "A plate's most nearly longitudinal thickness vibration has a coupling k² of up to 0.3%, with the plate's normal along a. Along it, the static permittivity with the cell held is 8.8, and the stiffness against stretching is 130 GPa. A shear thickness vibration's k² is up to 1.3%, with the normal along (x, y, z) = (0.00, 0.99, 0.17). Its motion is along (x, y, z) = (1.00, 0.00, 0.00), with an e of 0.19 C/m² in size and a stiffness at zero field of 33.5 GPa. The static permittivity along that normal is 8.7.", "In a film that its substrate holds in the plane, the transverse coefficient e₃₁,f, which is the charge on its faces for a stretch in the plane, is up to 0.28 C/m² in size, with the film's normal along a. With that normal, e₃₁,f is +0.28 C/m² for a stretch along (x, y, z) = (0.00, 0.98, −0.20), against +0.03 for one across that. Of the +0.28, −0.50 comes from the electrons with the atoms held, and +0.78 from the atoms' shifts, to which the vibration at 717 cm⁻¹ (65% O and 35% Al, by kinetic energy) gives +0.52. The harvesting figure e₃₁,f²/ε is up to 1.0 GPa, with the normal along a, where the film's relative permittivity is 8.8.", "In size, the largest longitudinal d is 2.7 pC/N, along a. The largest voltage coefficient g of a plate with electrodes on its faces, which is d over the free crystal's permittivity, both along its normal, is 33.8 mV m/N, along a. The largest shear coefficient of any cut is 5.6 pC/N in size, with the field along (x, y, z) = (0.00, 0.98, 0.20), and the shear in a plane that contains the field. The crystal isn't polar, so an equal pressure on all sides gives no polarisation."]}, "run_times": {"this_property": ["r²SCAN DFPT Γ-point phonons, permittivity and Born charges with their ground state (12 atoms, 49 k-points, further k-points of its own for the field's response): 29 s on 16 vCPUs (AMD EPYC).", "r²SCAN single point with Berry-phase polarisation, 5 runs (12 atoms, 5×5×5 k-mesh): 9 to 13 s each on 4 vCPUs, summing to 50 s.", "Together these used 11 vCPU-minutes."]}}